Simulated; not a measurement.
{"formula": "Ni4PdAlAs", "space_group": "P4/mmm", "property": "orbital make-up of the electronic states", "method": {"name": "r²SCAN, with Löwdin's projections of the states", "program": "our DFT code", "known_error": "In our tests on 61 crystals, our DFT code and VASP agreed within 0.05 eV on a centre and 1 point on a share nine times in ten, but another choice of orbitals often changes a share by 10 to 60% of itself, and typically moves a centre by 0.1 eV, or by 0.3 for an early metal's d and 0.7 for a metal's p."}, "notes": ["Our DFT code projects the states on free atoms' orbitals, made orthogonal by Löwdin's method, and our own script averages over energy, so counts and shares are approximate.", "A shell's centre is the mean energy of the middle 80% of its filled states, over all its element's atoms, and its marks are the means around their 10% and 90% points. Its count includes its share of the bonds, so a formally empty shell has one too.", "Energies are from the Fermi level, and states are counted down to −12 eV, or −17 for Al 3p, As 4s and As 4p. A shell may have gaps between its marks, so its centre is a mean and needn't be a level. Weight in a distant band can pull a mark far out, and the centre too.", "Densities of states are of both spins, and are converged to about 5%, except beside narrow peaks and in dips. Those at the Fermi level are averaged over about 0.1 eV, so beside a steep edge they take in its tail.", "The rest of the states lies in shells that aren't named, such as most elements' outer s, or in no orbital, as between the atoms. Most metals' empty p shells aren't projected on, so their neighbours' counts and shares take in part of that weight."], "values": {"filled_shells": {"Ni 3d": {"electrons_per_atom": 8.9, "centre_eV": -1.95, "lower_mark_eV": -3.9, "upper_mark_eV": -0.9}, "Pd 4d": {"electrons_per_atom": 9.3, "centre_eV": -3.94, "lower_mark_eV": -5.7, "upper_mark_eV": -1.5}, "Al 3p": {"electrons_per_atom": 2.3, "centre_eV": -4.18, "lower_mark_eV": -7.0, "upper_mark_eV": -1.7}, "As 4s": {"electrons_per_atom": 1.6, "centre_eV": -12.91, "lower_mark_eV": -13.7, "upper_mark_eV": -8.0}, "As 4p": {"electrons_per_atom": 3.8, "centre_eV": -5.32, "lower_mark_eV": -7.1, "upper_mark_eV": -2.2}}, "states_at_the_fermi_level_per_eV_per_atom": 0.15, "mean_states_per_eV_per_atom_in_ranges_from_the_fermi_level": {"−1.5 to 0 eV": 1.46, "−0.3 to 0 eV": 0.14, "0 to 0.3 eV": 0.24, "0 to 1.5 eV": 0.42}, "shares_at_the_fermi_level_percent": {"Ni 3d": 60, "Al 3p": 11, "As 4p": 11, "Pd 4d": 7, "As 4s": 1, "the rest": 10}, "states_at_the_fermi_level_per_eV_per_atom_of_its_element": {"Ni 3d": 0.15, "Pd 4d": 0.074, "Al 3p": 0.11, "As 4s": 0.012, "As 4p": 0.11}}, "structure": {"cell": {"a": 3.677, "c": 6.491}, "sites": [["Ni", "4i", 0, 0.5, 0.2835], ["Pd", "1a", 0, 0, 0], ["Al", "1c", 0.5, 0.5, 0], ["As", "1b", 0, 0, 0.5]], "relaxed_in": "r²SCAN", "starting_structure": "a calculated one from the Open Quantum Materials Database"}, "ground_state": {"method": "r²SCAN", "program": "our DFT code", "energy_above_hull_meV_per_atom": 11, "magnetic_order": "none"}, "notes_on_the_results": {"notes": ["Within 1.5 eV of the Fermi level the density of states, per eV and atom and averaged over about 0.1 eV, is highest (3.19) at −1.25 eV. It stays above half of that from −2.83 to −0.83 eV, which reaches beyond those 1.5 eV. Within 1.5 eV of the Fermi level it is lowest (0.13) at −0.10 eV."]}, "run_times": {"this_property": ["Our DFT code, r²SCAN single point with density of states (7 atoms, 600 k-points, 3,240-point k-mesh for the density of states): 42 s on 4 vCPUs (AMD EPYC)."]}}